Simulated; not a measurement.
{"formula": "Gd3Al5O12", "space_group": "Ia-3d", "property": "infrared spectrum", "method": {"name": "PBEsol, from the harmonic vibrations at Γ and the Born charges", "program": "dft", "known_error": "In our tests of r²SCAN on 200 measured infrared and Raman lines of 41 crystals, half of the frequencies were within 1.6% and nine in ten within 7%, soft ones worst, but no intensity was compared with a measurement; none of those tests was in PBEsol."}, "notes": ["By symmetry, the optical modes are 3A1g + 8Eg + 14T2g, seen in Raman spectra alone; 17T1u, seen in infrared spectra alone; and 5A1u + 5A2g + 5A2u + 10Eu + 14T1g + 16T2u, seen in neither.", "The magnetic order has less symmetry than the atoms, and the modes are averaged over its domains, so any splitting that it causes is left out.", "The lines are at their harmonic, transverse frequencies. Stability away from Γ wasn't calculated. Only some are described one by one, mostly the strongest. Intensities are areas, averaged over directions and for a mole of the formula as it's written. A relative one has the largest as 100, and is null where symmetry forbids the line. Only the main shares of the kinetic energy are given. A line with no motion named may still stretch bonds.", "The remaining notes are on the crystal's structure and ground state.", "The gap in r²SCAN is typically 20 to 30% too narrow, by our tests.", "r²SCAN can choose the wrong magnetic order, or give one to a crystal that really has none."], "caution": "Some of these results are doubtful; see the notes after them.", "values": {"infrared_active_lines": 17, "strongest_line_cm-1": 672, "its_intensity_km_per_mol": 2765, "total_intensity_km_per_mol": 15380, "highest_polar_longitudinal_frequency_cm-1": 817, "lines": [{"frequency_cm-1": 89, "symmetry": "T1u", "relative_intensity": 0, "raman_active": false, "kinetic_energy": "Gd 91%"}, {"frequency_cm-1": 307, "symmetry": "T1u", "relative_intensity": 32, "raman_active": false, "kinetic_energy": "O 48%, Al 46%"}, {"frequency_cm-1": 348, "symmetry": "T1u", "relative_intensity": 42, "raman_active": false, "kinetic_energy": "O 68%, Al 29%"}, {"frequency_cm-1": 368, "symmetry": "T1u", "relative_intensity": 39, "raman_active": false, "kinetic_energy": "O 65%, Al 34%"}, {"frequency_cm-1": 419, "symmetry": "T1u", "relative_intensity": 86, "raman_active": false, "kinetic_energy": "O 63%, Al 36%", "motion": "stretches Al–O"}, {"frequency_cm-1": 436, "symmetry": "T1u", "relative_intensity": 79, "raman_active": false, "kinetic_energy": "Al 67%, O 31%", "motion": "stretches Al–O"}, {"frequency_cm-1": 672, "symmetry": "T1u", "relative_intensity": 100, "raman_active": false, "kinetic_energy": "O 65%, Al 35%", "motion": "stretches Al–O"}, {"frequency_cm-1": 699, "symmetry": "T1u", "relative_intensity": 54, "raman_active": false, "kinetic_energy": "O 66%, Al 34%", "motion": "stretches Al–O"}, {"frequency_cm-1": 757, "symmetry": "T1u", "relative_intensity": 32, "raman_active": false, "kinetic_energy": "O 65%, Al 35%", "motion": "stretches Al–O"}, {"frequency_cm-1": 831, "symmetry": "A1u", "relative_intensity": null, "raman_active": false, "kinetic_energy": "O 58%, Al 42%", "motion": "stretches Al–O"}], "all_absorbing_lines_cm-1": [89, 123, 158, 199, 267, 307, 348, 368, 374, 419, 436, 448, 490, 530, 672, 699, 757], "their_relative_intensities": [0, 8, 14, 10, 18, 32, 42, 39, 2, 86, 79, 10, 19, 12, 100, 54, 32]}, "structure": {"cell": {"a": 12.106}, "sites": [["Gd", "24c", 0.125, 0, 0.25], ["Al", "16a", 0, 0, 0], ["Al", "24d", 0.375, 0, 0.25], ["O", "96h", 0.0317, 0.049, 0.6483]], "relaxed_in": "r²SCAN", "starting_structure": "a calculated one from the Materials Project"}, "ground_state": {"method": "r²SCAN", "program": "dft", "energy_above_hull_meV_per_atom": 0, "magnetic_order": "antiferromagnetic", "kind_of_order_is_decided_in_this_method": false}, "notes_on_the_results": {"notes": ["Perturbation theory here doesn't take r²SCAN with spin, so the crystal was relaxed again in PBEsol. These results are for that crystal, and the structure that is given is the one from which it began. The new cell is 0.6% smaller, and its gap on the k-mesh is 3.71 eV.", "The second strongest line, at 419 cm⁻¹, is 86% as strong as the strongest, so a small error could make them change places.", "The Born charges, as means over directions and each element's atoms, are 3.80 for Gd, 2.85 for Al and −2.14 for O. A flat surface's strongest phonon polariton, at which the permittivity is −1, lies at 793 cm⁻¹.", "The remaining notes are on the crystal's structure and ground state.", "The magnetic order is undecided, since the lowest states are too close to rank with confidence.", "The gap depends on the order: in r²SCAN and on the same k-points, another state, with a net moment of 7.0 μB per formula unit, has a gap that is 0.13 eV narrower."]}, "run_times": {"this_property": ["PBEsol single point, 2 runs (80 atoms, spin-polarised): 65 s (45 k-points) and 2.7 min (3×3×3 k-mesh) on 16 vCPUs (AMD EPYC).", "PBEsol relaxation (80 atoms, 3×3×3 k-mesh, spin-polarised, 6 steps): 10 min on 16 vCPUs (AMD EPYC).", "PBEsol single point with band energies, 2 runs (80 atoms, 45 k-points, spin-polarised): 2.9 min (bands at 16 k-points) and 13 min (bands at 30 k-points) on 16 vCPUs (AMD EPYC).", "PBEsol DFPT Γ-point phonons, permittivity and Born charges with their ground state (80 atoms, 16 k-points, 16-point k-mesh for the field's response in a reduced basis, spin-polarised): 2.4 h on 32 vCPUs (AMD EPYC).", "Together these used 86 vCPU-hours."]}}